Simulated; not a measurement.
{"material": "amorphous SiO₂/largely crystalline HfO₂ with an oxide layer of 50% Ta and 50% Y", "family": "dipole layers between amorphous silica and largely crystalline hafnia", "design": {"dopant": "Y", "codopant": "Ta", "share": 50}, "added_cations_1e14_per_cm2": {"Ta": 3.63, "Y": 3.63}, "method": "Learned potentials made this structure. NEP89 quenched the two films, and PET-MAD relaxed them, and then, with every mass set to 25 u, melted the middle of the stack at 5000 K, held it at 3200 K for 4.5 ps, cooled it to 1400 K in 9 ps and then to 100 K, and relaxed it. r²SCAN at 500 eV (PAW, Γ point, dipole correction) then relaxed it for up to 12 steps, towards 0.12 eV/Å. Atoms tagged 0 stayed where the potentials put them, and those tagged 2 moved as one body. The undoped stacks' and crystalline oxides' values were calculated beforehand in the DFT code, with the same PAW files. A threshold shift is the vacuum step of a blank, which is the same stack with a layer of HfO₂, less this stack's.", "check_against_measurements": "This method missed its check: for six elements, differences between mean shifts were 0.32 V off, where 0.25 was allowed and predicting no change gives 0.44. That supports a large change's direction, and not its size. The other quantities are unchecked. Measured with Y alone, in other stacks: −0.14 V for 0.1 nm of its oxide, and −0.22 V for 0.7 nm (Zheng et al., IEEE Transactions on Electron Devices, 2022).", "limits": "There is no silicon channel, gate metal or fixed charge, and the layer was put at the interface by hand. The potentials have no explicit long-range electrostatics. PET-MAD's energies favour large dipoles more than r²SCAN's do, so it probably exaggerates differences between layers. The slab's free faces can set its gap. The melt's height is fixed by an assumed volume for each oxide, which the added thickness mostly repeats.", "note": "This is one small glass. Its step scatters from glass to glass by 0.6 to 1.2 V, depending on the layer, so only the mean of many is a prediction. A state's shares are as the DFT code divides it among the atoms, and another division would give other shares.", "zero_of_the_shifts": "The blank only adds HfO₂ to HfO₂, which should shift nothing, yet its vacuum step lies 0.26 ± 0.05 V from that of the stack with no layer, for an unknown cause. So the zero of these shifts is unsure by about that much, and those from the blank were mostly more negative than the measured ones. This layer's mean shift is negative from the blank and positive from the stack with no layer, so the calculation doesn't show which way it moves a threshold.", "threshold_shift_of_all_cells_V": {"mean": -0.255, "standard_error": 0.076, "cells": 125, "mean_from_the_stack_with_no_layer": 0.014}, "r2SCAN": {"vacuum_step_hafnia_less_silica_eV": -1.237, "slab_gap_eV": 4.355, "highest_filled_state_shares": {"O": 0.94, "Si": 0.0, "Hf": 0.03, "Y": 0.03, "Ta": 0.0}, "lowest_empty_state_shares": {"O": 0.39, "Si": 0.0, "Hf": 0.59, "Y": 0.01, "Ta": 0.01}, "threshold_shift_V": -0.351, "largest_force_left_eV_per_angstrom": 0.043, "dopants": {"Ta": {"effective_coordination_number": 4.93, "oxygen_bond_angstrom": 1.932, "share_of_its_oxygens_on_Si": 0.42, "share_of_its_oxygens_on_Hf": 0.32}, "Y": {"effective_coordination_number": 5.68, "oxygen_bond_angstrom": 2.285, "share_of_its_oxygens_on_Si": 0.16, "share_of_its_oxygens_on_Hf": 0.74}}, "Si_O_Si_bridges": 42, "oxygens_on_one_Si": 12, "O_O_bonds": 0}, "structure_from_the_learned_potentials": {"cell_angstrom": [10.5, 10.5, 30.0], "elements": "O Si O O Si O O O O O O O Si Si O O Si Si O O Si O O O O O O Si Si O Si Si O Si Si Si O Si O O O Si Si O O O O O Si Si O O Si Si O O O O O O Si O O O O Si O O O O Si O O O O Hf O O Hf O O O O O O O Hf O O O O O O Hf O O O O Hf O O O Hf Hf O O Hf Hf O O O O O O O O Hf O Hf O Hf Hf O Hf O Hf O Hf O Hf Hf O Hf O O Hf O Hf Hf O O Hf O Hf O Y O O Y Y O Ta O O O O O Y O O O Ta Ta O O O O Ta", "tags": "111010100010011100000100100111111011000101011111000100100001010010110010122222112211112221212122112212111122211111121222122221212111212122211211111111111111111111111111", "positions_angstrom": [[2.027, 5.914, 9.494], [2.792, 0.675, 12.873], [8.745, 2.363, 11.847], [10.174, 3.996, 5.476], [5.31, 0.705, 11.471], [6.128, 1.006, 5.954], [5.599, 1.809, 10.317], [4.032, 7.667, 8.577], [0.287, 7.834, 7.792], [8.171, 8.088, 8.141], [4.911, 10.132, 16.083], [9.475, 1.37, 5.867], [5.433, 10.312, 6.848], [3.042, 4.621, 9.744], [9.884, 8.495, 10.123], [9.27, 10.215, 11.942], [9.619, 8.668, 8.542], [2.504, 10.096, 7.11], [2.319, 4.42, 5.854], [2.261, 8.677, 6.307], [0.765, 8.012, 6.247], [6.95, 6.915, 10.216], [1.303, 0.606, 6.737], [10.314, 9.224, 5.636], [8.275, 5.009, 11.581], [5.412, 8.695, 6.53], [7.575, 3.194, 5.778], [0.755, 7.952, 14.156], [0.997, 4.572, 18.57], [4.253, 8.231, 13.012], [7.5, 6.421, 11.661], [8.234, 0.863, 11.469], [10.099, 3.962, 10.055], [4.936, 7.294, 7.273], [3.203, 6.976, 9.757], [9.36, 3.833, 11.499], [6.409, 2.52, 8.08], [6.594, 1.3, 9.141], [6.242, 6.45, 7.72], [4.211, 5.793, 10.42], [8.523, 5.543, 8.7], [9.63, 8.634, 11.725], [10.264, 0.127, 6.521], [8.005, 0.93, 9.844], [2.274, 7.656, 14.62], [2.909, 10.198, 14.143], [6.212, 6.107, 12.554], [8.412, 7.652, 12.187], [9.132, 2.937, 6.184], [0.816, 5.0, 6.108], [6.099, 10.469, 8.331], [2.739, 8.161, 10.7], [6.217, 2.586, 6.455], [9.75, 4.507, 8.574], [0.412, 8.111, 12.564], [9.269, 3.171, 7.788], [0.504, 5.069, 7.706], [4.152, 6.164, 6.396], [0.719, 6.55, 5.544], [4.596, 9.998, 10.614], [3.755, 4.588, 6.627], [8.908, 6.355, 18.401], [2.544, 9.824, 8.702], [3.454, 4.271, 8.191], [2.228, 0.062, 11.43], [7.463, 6.754, 8.713], [2.644, 3.556, 10.841], [6.789, 0.418, 12.113], [3.888, 0.28, 6.707], [4.923, 3.544, 6.128], [3.015, 9.719, 10.297], [9.679, 10.195, 7.984], [8.459, 7.956, 16.096], [2.647, 2.544, 22.504], [10.421, 2.536, 22.699], [4.051, 7.786, 22.994], [2.679, 0.788, 24.455], [7.931, 0.788, 24.456], [4.922, 4.122, 18.452], [6.369, 7.514, 17.461], [10.415, 6.033, 22.703], [7.925, 4.287, 24.47], [9.367, 9.586, 18.858], [8.757, 2.388, 18.69], [8.876, 4.234, 20.877], [0.184, 9.317, 14.792], [9.298, 4.283, 22.995], [2.675, 4.285, 24.465], [0.24, 0.781, 24.514], [10.496, 4.14, 12.605], [2.638, 6.03, 22.507], [4.635, 6.082, 19.256], [7.888, 6.031, 22.509], [2.806, 6.13, 20.287], [7.898, 2.547, 22.509], [10.422, 9.531, 22.695], [3.832, 7.657, 16.588], [2.607, 5.639, 12.436], [1.389, 2.536, 24.087], [7.928, 7.784, 24.46], [3.755, 2.391, 18.848], [5.486, 7.791, 24.524], [2.664, 9.582, 20.445], [7.795, 9.586, 20.299], [6.211, 3.88, 20.242], [3.396, 4.263, 20.845], [4.051, 4.287, 22.994], [6.64, 2.539, 24.091], [5.168, 9.535, 22.702], [6.556, 0.831, 20.464], [3.876, 0.834, 20.872], [2.069, 4.208, 14.581], [6.567, 7.947, 20.276], [6.487, 9.809, 18.467], [3.896, 9.681, 18.87], [0.236, 7.784, 24.519], [5.172, 0.838, 19.018], [5.491, 0.787, 24.517], [9.303, 7.782, 22.991], [5.484, 4.287, 24.523], [5.138, 8.017, 18.869], [4.057, 0.789, 22.99], [2.676, 7.784, 24.462], [6.635, 6.036, 24.094], [5.172, 2.54, 22.701], [9.895, 9.634, 16.521], [5.164, 6.039, 22.708], [10.274, 1.109, 19.072], [2.646, 9.534, 22.506], [10.259, 7.586, 19.234], [6.736, 9.307, 16.397], [6.012, 2.21, 17.834], [1.388, 9.531, 24.087], [0.265, 7.83, 17.276], [7.898, 9.534, 22.507], [7.715, 2.633, 20.475], [0.234, 4.283, 24.521], [9.308, 0.783, 22.989], [6.638, 9.536, 24.088], [9.097, 0.809, 20.843], [9.102, 7.89, 20.85], [1.384, 6.031, 24.091], [3.87, 7.857, 20.873], [2.566, 2.429, 20.405], [0.019, 6.615, 14.831], [7.47, 5.814, 20.093], [4.39, 5.858, 14.407], [0.919, 3.051, 19.216], [7.742, 3.046, 16.941], [6.099, 6.064, 15.886], [1.618, 7.995, 19.887], [9.45, 6.344, 16.412], [4.544, 4.681, 16.611], [1.904, 1.996, 13.076], [0.722, 5.677, 19.759], [0.272, 4.879, 17.158], [4.322, 1.221, 12.604], [2.669, 5.745, 15.986], [2.577, 4.977, 18.351], [1.384, 0.666, 20.236], [6.8, 4.723, 17.9], [4.313, 6.447, 12.686], [4.035, 8.784, 15.012], [8.185, 0.192, 16.22], [8.212, 5.062, 15.748], [0.398, 0.646, 17.306], [5.921, 8.161, 14.913], [1.832, 3.886, 12.81]]}, "structure_after_r2SCAN": {"cell_angstrom": [10.5, 10.5, 30.0], "elements": "O Si O O Si O O O O O O O Si Si O O Si Si O O Si O O O O O O Si Si O Si Si O Si Si Si O Si O O O Si Si O O O O O Si Si O O Si Si O O O O O O Si O O O O Si O O O O Si O O O O Hf O O Hf O O O O O O O Hf O O O O O O Hf O O O O Hf O O O Hf Hf O O Hf Hf O O O O O O O O Hf O Hf O Hf Hf O Hf O Hf O Hf O Hf Hf O Hf O O Hf O Hf Hf O O Hf O Hf O Y O O Y Y O Ta O O O O O Y O O O Ta Ta O O O O Ta", "tags": "111010100010011100000100100111111011000101011111000100100001010010110010122222112211112221212122112212111122211111121222122221212111212122211211111111111111111111111111", "positions_angstrom": [[2.003, 5.955, 9.449], [2.664, 0.822, 12.8], [8.64, 2.448, 11.882], [10.174, 3.996, 5.476], [5.25, 0.748, 11.472], [6.128, 1.006, 5.954], [5.567, 1.816, 10.294], [4.032, 7.667, 8.577], [0.287, 7.834, 7.792], [8.171, 8.088, 8.141], [4.486, 10.43, 16.137], [9.475, 1.37, 5.867], [5.433, 10.312, 6.848], [3.028, 4.669, 9.731], [9.871, 8.524, 10.132], [9.2, 10.286, 11.928], [9.619, 8.668, 8.542], [2.504, 10.096, 7.11], [2.319, 4.42, 5.854], [2.261, 8.677, 6.307], [0.765, 8.012, 6.247], [6.913, 6.96, 10.195], [1.303, 0.606, 6.737], [10.314, 9.224, 5.636], [8.078, 5.053, 11.634], [5.412, 8.695, 6.53], [7.575, 3.194, 5.778], [0.471, 8.251, 14.25], [0.501, 5.005, 18.594], [3.964, 8.47, 13.082], [7.378, 6.517, 11.678], [8.169, 0.939, 11.487], [10.006, 4.006, 10.092], [4.936, 7.294, 7.273], [3.185, 6.997, 9.745], [9.226, 3.928, 11.52], [6.409, 2.52, 8.08], [6.594, 1.3, 9.141], [6.242, 6.45, 7.72], [4.173, 5.813, 10.407], [8.523, 5.543, 8.7], [9.558, 8.711, 11.715], [10.264, 0.127, 6.521], [7.995, 0.974, 9.86], [1.968, 7.928, 14.78], [2.638, 10.419, 14.126], [6.044, 6.396, 12.559], [8.359, 7.707, 12.178], [9.132, 2.937, 6.184], [0.816, 5.0, 6.108], [6.099, 10.469, 8.331], [2.75, 8.18, 10.712], [6.217, 2.586, 6.455], [9.75, 4.507, 8.574], [0.323, 8.293, 12.628], [9.269, 3.171, 7.788], [0.504, 5.069, 7.706], [4.152, 6.164, 6.396], [0.719, 6.55, 5.544], [4.563, 10.017, 10.637], [3.755, 4.588, 6.627], [8.456, 6.748, 18.401], [2.544, 9.824, 8.702], [3.454, 4.271, 8.191], [2.167, 0.133, 11.372], [7.463, 6.754, 8.713], [2.567, 3.648, 10.845], [6.724, 0.493, 12.13], [3.888, 0.28, 6.707], [4.923, 3.544, 6.128], [2.989, 9.748, 10.295], [9.679, 10.195, 7.984], [8.076, 8.398, 16.098], [2.029, 3.005, 22.522], [9.804, 2.997, 22.717], [3.434, 8.246, 23.013], [2.062, 1.248, 24.474], [7.313, 1.249, 24.474], [4.362, 4.537, 18.595], [6.054, 7.981, 17.598], [9.797, 6.493, 22.722], [7.307, 4.748, 24.488], [8.812, 10.015, 18.869], [8.239, 2.837, 18.698], [8.296, 4.685, 20.889], [-0.118, 9.643, 14.806], [8.68, 4.744, 23.013], [2.057, 4.745, 24.483], [-0.377, 1.242, 24.532], [10.355, 4.295, 12.615], [2.021, 6.491, 22.525], [4.108, 6.537, 19.3], [7.271, 6.491, 22.527], [2.254, 6.588, 20.32], [7.28, 3.007, 22.527], [9.804, 9.992, 22.714], [3.562, 7.9, 16.729], [2.489, 5.802, 12.404], [0.771, 2.996, 24.105], [7.31, 8.244, 24.478], [3.191, 2.814, 18.88], [4.869, 8.251, 24.542], [2.112, 10.022, 20.459], [7.197, 10.02, 20.307], [5.639, 4.338, 20.325], [2.848, 4.705, 20.852], [3.433, 4.748, 23.012], [6.022, 2.999, 24.11], [4.55, 9.996, 22.721], [5.976, 1.275, 20.524], [3.298, 1.274, 20.894], [1.906, 4.385, 14.546], [5.963, 8.423, 20.269], [5.96, 10.301, 18.48], [3.339, 10.119, 18.872], [-0.381, 8.245, 24.537], [4.618, 1.272, 19.07], [4.873, 1.248, 24.535], [8.685, 8.242, 23.01], [4.866, 4.748, 24.541], [4.56, 8.44, 18.772], [3.439, 1.25, 23.009], [2.058, 8.244, 24.48], [6.017, 6.497, 24.113], [4.554, 3.0, 22.72], [9.518, 10.047, 16.501], [4.547, 6.499, 22.726], [9.715, 1.512, 19.09], [2.028, 9.995, 22.524], [9.709, 8.046, 19.271], [6.369, 9.714, 16.471], [5.519, 2.682, 17.984], [0.77, 9.992, 24.105], [-0.19, 8.274, 17.335], [7.28, 9.995, 22.525], [7.155, 3.082, 20.48], [-0.384, 4.743, 24.539], [8.69, 1.244, 23.007], [6.02, 9.996, 24.107], [8.52, 1.269, 20.855], [8.5, 8.322, 20.856], [0.766, 6.492, 24.109], [3.29, 8.315, 20.898], [1.986, 2.864, 20.425], [-0.33, 6.956, 14.903], [6.9, 6.291, 20.101], [4.127, 6.158, 14.46], [0.383, 3.49, 19.228], [7.2, 3.521, 16.995], [5.651, 6.457, 16.11], [1.045, 8.443, 19.936], [9.024, 6.769, 16.457], [4.106, 4.986, 16.695], [1.799, 2.161, 12.972], [0.214, 6.117, 19.77], [-0.152, 5.296, 17.147], [4.233, 1.277, 12.581], [2.271, 5.958, 16.008], [2.09, 5.392, 18.385], [0.814, 1.104, 20.264], [6.283, 5.193, 18.024], [4.14, 6.696, 12.729], [3.71, 9.044, 15.067], [7.792, 0.6, 16.227], [7.745, 5.507, 15.844], [-0.03, 1.029, 17.374], [5.579, 8.495, 15.004], [1.702, 4.055, 12.774]]}, "run_times": ["melt and quench of 2 cells with the learned potential PET-MAD, 64 runs (168 atoms): 2,266 to 6,217 s each on 4 vCPUs (AMD EPYC, Intel Xeon).", "r²SCAN relaxation, 128 runs (168 atoms): 132 to 744 s each on 16 vCPUs (AMD EPYC, Intel Xeon).", "HSE06 single point, 4 runs (168 atoms): 416 to 631 s each on 16 vCPUs (AMD EPYC)."]}